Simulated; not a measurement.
{"formula": "YVO2(SeO3)2", "space_group": "Aem2", "property": "surface energy and band edges", "of": {"face": "(1 1 1)", "terminations": ["half a plane of O, with O at 0.10 Å and O at 0.41 Å beneath it as cut", "half a plane of O, with O at 0.46 Å beneath it as cut"]}, "method": {"name": "r²SCAN on a slab", "program": "dft"}, "notes": ["The cut leaves half of one plane on each side, and a face that ends in a whole plane can have very different values.", "The cut breaks 6.2 Y–O (2.31 to 2.44 Å) and 4.7 V–O (1.87 to 2.43 Å) bonds per nm², for the two new faces together.", "The slab's two sides differ, so its energy and stress are their means, and any pair of numbers is in the order of the terminations.", "The slab is bare and stoichiometric. A learned potential (PET-OMat) chose its cut.", "The remaining notes are on the crystal's structure and ground state.", "The gap in r²SCAN is typically 20 to 30% too narrow, by our tests."], "caution": "Some of these results are doubtful; see the notes after them.", "values": {"mean_surface_energy_J_per_m2": null, "ionisation_energy_eV": null, "electron_affinity_eV": null}, "structure": {"cell": {"a": 10.58, "b": 7.255, "c": 8.055}, "sites": [["Y", "4a", 0, 0, 0], ["V", "4b", 0.5, 0, 0.0095], ["Se", "4c", 0.2021, 0.25, 0.311], ["Se", "4c", 0.2738, 0.25, 0.8523], ["O", "4b", 0.5, 0, 0.2079], ["O", "4c", 0.1229, 0.25, 0.9269], ["O", "4c", 0.1375, 0.25, 0.5093], ["O", "4c", 0.4664, 0.25, 0.4711], ["O", "8d", 0.1122, 0.0697, 0.2433], ["O", "8d", 0.3242, 0.0626, 0.9665]], "relaxed_in": "r²SCAN", "starting_structure": "a measured one from the Crystallography Open Database", "slab": {"atoms": 120, "thickness_A": 24.0, "surface_cell": {"a": 5.42, "b": 11.89, "gamma": 87.3}}}, "ground_state": {"method": "r²SCAN", "program": "dft", "energy_above_hull_meV_per_atom": 14, "magnetic_order": "none"}, "notes_on_the_results": {"notes": ["As cut, the slab has an electric field inside, from a polar cut or from charge that passes between its sides, and it wasn't relaxed. Another termination of this face needn't have one. Such a field tilts a slab's levels, and makes its energy depend on its thickness. So its figures are unreliable, and none is given as a value."], "on_the_method": {"known_error": "None applies, since it gives no value."}}, "run_times": {"this_property": ["The learned potential PET-OMat, first guess at the structure, which DFT may not use (24 atoms): 14 s on 4 vCPUs (AMD EPYC).", "The learned potential PET-OMat, screening and relaxations of candidate slabs, 6 runs (at most 128 atoms): from 2.2 min (1 face) to 11 min (12 faces) on 16 vCPUs (AMD EPYC), summing to 28 min.", "r²SCAN single point, 31 runs: from 17 s (96 atoms, 2 k-points, cell with vacuum) to 8.8 min (120 atoms, 40 k-points, cell with vacuum) on 16 vCPUs (AMD EPYC), summing to 85 min.", "r²SCAN single point, 7 runs (24 atoms): from 16 s (40 k-points) to 42 s (54 k-points) on 4 vCPUs, summing to 3.8 min.", "r²SCAN relaxation in a fixed cell, 7 runs (cell with vacuum): from 94 s (144 atoms, 4 k-points, 9 steps) to 5.2 min (120 atoms, 25 k-points, 6 steps) on 16 vCPUs (AMD EPYC), summing to 22 min.", "r²SCAN single point with band energies, 3 runs (cell with vacuum): from 3.3 min (144 atoms, 6 k-points, bands at 14 k-points) to 7.5 min (120 atoms, 64 k-points, bands at 15 k-points) on 16 vCPUs (AMD EPYC), summing to 14 min.", "r²SCAN single point with band energies, 2 runs (24 atoms, bands at 1 k-point): 21 s (32 k-points) and 30 s (75 k-points) on 4 vCPUs (AMD EPYC).", "HSE06 single point with band energies (24 atoms, 75 k-points, bands at 1 k-point): 75 s on 16 vCPUs (AMD EPYC).", "HSE06 single point, 2 runs (96 atoms, 2 k-points, cell with vacuum): 1.7 to 1.9 min each on 16 vCPUs (AMD EPYC).", "Together these used 41 vCPU-hours.", "These runs were for 10 cuts of its faces together."]}}